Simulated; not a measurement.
{"formula": "La8AsP3S4", "space_group": "R-3m", "property": "optical response and colour of a metal", "method": {"name": "r²SCAN+rVV10", "program": "dft", "known_error": "In our tests on 21 metals, its reflectance near 633 nm missed the measured one by 4 percentage points in the median, but by 19 to 28 in copper, TiN and AuAl₂, and in an earlier test by 38 in VN."}, "notes": ["The spectrum is that of independent particles, without local fields or spin–orbit coupling. The free electrons' damping isn't calculated, but taken as 0.1 eV. The transitions between bands are smeared by 0.1 eV, and their lifetimes, which would smooth peaks and dips, are left out.", "A reflectance is a flat surface's at normal incidence, and the colour is that of its mirror reflection in daylight. They and ε are means over polarisations. The film is free-standing and has that mean ε, and the sunlight is AM1.5G. The sphere is far smaller than the wavelength, and a value for a range is a mean over photon energy. The dip is the lowest clear local minimum from 390 to 750 nm, and its place is only rough.", "r²SCAN+rVV10 misplaces the f levels of La, so the transitions from or to them are unreliable.", "The lowest plasmon is taken as the first energy at which ε₁ rises through zero with an ε₂ under 2, or under 5 if that zero is sharp. The strongest peak of energy loss can lie far higher."], "values": {"unscreened_plasma_energy_of_free_electrons_eV": 4.15, "polarisation_of_plasmon_and_onset": "none, as they are those of the mean ε", "lowest_plasmon_eV": 1.56, "interband_onset_eV": null, "width_of_clear_window_above_plasmon_eV": 0.51, "reflectance_percent": {"450 nm": 28, "550 nm": 23, "633 nm": 13, "650 nm": 11}, "permittivity_at_633_nm": {"ε1": 4.5, "ε2": 0.79}, "dip_in_reflectance": {"wavelength_nm": 750, "reflectance_percent": 2}, "interband_ε2": {"0.5 eV": 2.4, "0.75 eV": 0.92, "1 eV": 0.43, "1.25 eV": 0.24, "1.5 eV": 0.22, "2 eV": 0.7, "3 eV": 5.4, "5 eV": 6.9}, "colour_CIELAB": {"L*": 54, "a*": -10, "b*": -10, "C*": 14}, "sunlight_absorbed_by_an_opaque_piece_percent": 55, "daylight_through_a_10_nm_film_percent": 72, "width_of_hyperbolic_range_eV": 0.0, "absorption_of_a_small_sphere_in_water_um2_per_um3": {"400 to 700 nm": 9.0, "700 to 1350 nm": 26}, "mean_interband_ε2_from_800_to_2500_nm": 0.66}, "structure": {"cell": {"a": 8.465, "c": 20.647}, "sites": [["La", "6c", 0, 0, 0.2517], ["La", "18h", 0.1649, 0.8351, 0.5842], ["As", "3a", 0, 0, 0], ["P", "9e", 0.5, 0, 0], ["S", "3b", 0, 0, 0.5], ["S", "9d", 0.5, 0, 0.5]], "relaxed_in": "r²SCAN+rVV10", "starting_structure": "a calculated one from the Alexandria database"}, "ground_state": {"method": "r²SCAN+rVV10", "program": "dft", "energy_above_hull_meV_per_atom": 3, "magnetic_order": "none"}, "notes_on_the_results": {"notes": ["The free electrons' plasma energy is 4.15 eV (4.1 across c and 4.2 along c). With the transitions between bands, the lowest plasmon lies at 1.56 eV, where the mean ε₁ rises through zero and ε₂, with the free electrons' part, is 0.67. By axis, the lowest plasmons are: 1.56 eV across c and 1.57 eV along c.", "Up to 8 eV, the mean ε₂ of the transitions between bands has local peaks of 6.1 at 2.8 eV, 8.1 at 4.7 eV and 8.4 at 7.2 eV. It is already over 1 at 0.3 eV, the lowest energy that is looked at, so no onset is given. But it falls under 1 higher up. Counting only energies below 5 eV, it stays there longest from 0.73 eV, and that stretch ends at 2.07 eV. It stays under 1 from the plasmon up to 2.07 eV, which is a clear window of 0.51 eV.", "Between 0.5 and 5 eV, a small sphere of it in water absorbs with its most prominent peak at 1.34 eV, where its cross-section for each volume is 151 μm² per μm³ and ε is −3.5 + 0.92i. The sphere's plasmon needs ε₁ near −3.5 and a small ε₂.", "From 7.12 eV to 7.33 eV, ε₁ is negative for one polarisation and positive for another. But to count as hyperbolic it has to be larger in size than ε₂ in both, and no such range is 0.05 eV wide. Within that stretch it comes nearest at 7.24 eV, where ε is −1.1 + 8.4i across c and 1.2 + 8.5i along c."]}, "run_times": {"this_property": ["r²SCAN+rVV10 single point with independent-particle optics (16 atoms, 5×5×5 k-mesh, 285 bands, k·p interpolation between the k-points): 70 s on 16 vCPUs (AMD EPYC)."]}}